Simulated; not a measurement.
{"formula": "KAu(SO4)2", "space_group": "P-1", "property": "Bader charges", "method": {"name": "r²SCAN, with Bader's analysis of the density", "program": "our DFT code", "known_error": "In our tests on over 100 crystals, our DFT code's and VASP's mean charges of an element differed by 0.01 e in the median, and by about 0.3 e at most, in perchlorates, where our DFT code's match a calculation with all the electrons."}, "notes": ["Sites are numbered by element in the order of the structure's list, and are given only where an element's atoms differ by 0.05 e or more.", "A Bader charge is not an oxidation state: in a salt it's usually smaller, and in an alloy it also counts how the atoms share the space.", "Our own script averages the atoms' charges, and gives any maximum of the density on a bond between two like atoms of a non-metal or metalloid to those atoms.", "The values leave out spin–orbit coupling.", "The remaining notes are on the crystal's structure and ground state.", "In our tests on compounds of Rh, Ir, Pd, Pt or Au with oxygen or a halogen, the gap in r²SCAN was typically 30 to 50% narrower than HSE06's, which may itself be too wide."], "structure": {"cell": {"a": 4.231, "b": 4.965, "c": 8.906, "alpha": 71.91, "beta": 83.64, "gamma": 72.08}, "sites": [["K", "1a", 0, 0, 0], ["Au", "1b", 0, 0, 0.5], ["S", "2i", 0.4373, 0.3551, 0.2609], ["O", "2i", 0.2108, 0.3268, 0.4084], ["O", "2i", 0.247, 0.9098, 0.697], ["O", "2i", 0.3011, 0.3192, 0.1293], ["O", "2i", 0.5046, 0.6331, 0.2357]], "relaxed_in": "r²SCAN", "starting_structure": "a calculated one from the Alexandria database"}, "values": {"mean_charges_e": {"K": 0.92, "Au": 1.33, "S": 4.01, "O": -1.28}, "charges_of_unlike_sites_e": {"O1": -1.19, "O2": -1.19, "O3": -1.38, "O4": -1.37}, "mean_basin_volumes_Å3": {"K": 20.1, "Au": 18.9, "S": 3.7, "O": 15.4}}, "ground_state": {"method": "r²SCAN", "program": "our DFT code", "energy_above_hull_meV_per_atom": 0, "magnetic_order": "none"}, "run_times": {"this_property": ["Our DFT code, r²SCAN single point with Bader charges (12 atoms, 240 k-points): 19 s on 16 vCPUs (Intel Xeon)."]}}